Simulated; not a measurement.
{"formula": "Bi2Cu2O2TeS", "space_group": "P4mm", "property": "orbital make-up of the electronic states", "method": {"name": "r²SCAN, with Löwdin's projections of the states", "program": "our DFT code", "known_error": "In our tests on 61 crystals, our DFT code and VASP agreed within 0.05 eV on a centre and 1 point on a share nine times in ten, but another choice of orbitals often changes a share by 10 to 60% of itself, and typically moves a centre by 0.1 eV, or by 0.3 for an early metal's d and 0.7 for a metal's p."}, "notes": ["Our DFT code projects the states on free atoms' orbitals, made orthogonal by Löwdin's method, and our own script averages over energy, so counts and shares are approximate.", "A shell's centre is the mean energy of the middle 80% of its filled states, over all its element's atoms, and its marks are the means around their 10% and 90% points. Its count includes its share of the bonds, so a formally empty shell has one too.", "What a shell has below the lowest energy that is counted, as in the 2s bands of N, O and F, is left out, so its count can be short.", "Energies are from the valence-band top, and states are counted down to −12 eV, or −17 for Bi 6s and Te 5s. A shell may have gaps between its marks, so its centre is a mean and needn't be a level. Weight in a distant band can pull a mark far out, and the centre too.", "The shares of the highest filled and the lowest empty state are means over any states that are degenerate with them. Those within 0.3 eV can differ, since a flatter band nearby can outweigh that state.", "The rest of the states lies in shells that aren't named, such as most elements' outer s, or in no orbital, as between the atoms. Most metals' empty p shells aren't projected on, so their neighbours' counts and shares take in part of that weight.", "These states are calculated without spin–orbit coupling, which would split Bi 6p and Te 5p, and could mix or swap the make-up of the band edges.", "The remaining notes are on the crystal's structure and ground state.", "r²SCAN binds monovalent Cu in oxides too weakly against divalent Cu and the metal, by about 0.1 eV for each Cu atom in our test against measurement. So it makes Cu₂O unstable against CuO and Cu, though the real one is stable.", "The ground state's two gaps alone don't show whether spin–orbit coupling has inverted the bands.", "r²SCAN puts Cu's and Ag's filled d levels too high, so such a compound's gap is typically 0.6 to 1.1 eV too narrow, and can close.", "With spin–orbit coupling a gap in r²SCAN is usually too narrow, unless the bands are inverted, so it needn't be nearer the real one than the gap without."], "values": {"filled_shells": {"Bi 6s": {"electrons_per_atom": 1.8, "centre_eV": -10.62, "lower_mark_eV": -12.5, "upper_mark_eV": -3.5}, "Bi 6p": {"electrons_per_atom": 1.6, "centre_eV": -5.31, "lower_mark_eV": -7.0, "upper_mark_eV": -1.9}, "Cu 3d": {"electrons_per_atom": 9.8, "centre_eV": -2.38, "lower_mark_eV": -3.9, "upper_mark_eV": -1.1}, "O 2p": {"electrons_per_atom": 4.8, "centre_eV": -4.84, "lower_mark_eV": -7.4, "upper_mark_eV": -3.1}, "Te 5s": {"electrons_per_atom": 1.8, "centre_eV": -11.48, "lower_mark_eV": -12.7, "upper_mark_eV": -7.3}, "Te 5p": {"electrons_per_atom": 4.7, "centre_eV": -2.98, "lower_mark_eV": -5.7, "upper_mark_eV": -0.5}, "S 3p": {"electrons_per_atom": 5.0, "centre_eV": -4.07, "lower_mark_eV": -6.2, "upper_mark_eV": -0.9}}, "shares_within_0.3_eV_of_the_valence_band_top_percent": {"Te 5p": 44, "Cu 3d": 30, "S 3p": 12, "Bi 6p": 7, "O 2p": 3, "Bi 6s": 1, "Te 5s": 1, "the rest": 2}, "shares_within_0.3_eV_of_the_conduction_band_bottom_percent": {"Bi 6p": 61, "Cu 3d": 9, "S 3p": 5, "O 2p": 2, "Bi 6s": 1, "Te 5p": 1, "the rest": 20}, "shares_of_the_highest_filled_state_percent": {"Te 5p": 77, "Cu 3d": 21, "the rest": 2}, "shares_of_the_lowest_empty_state_percent": {"Bi 6p": 56, "Cu 3d": 15, "S 3p": 7, "Bi 6s": 2, "Te 5p": 1, "the rest": 19}}, "structure": {"cell": {"a": 3.95, "c": 9.153}, "sites": [["Bi", "1a", 0, 0, 0], ["Bi", "1b", 0.5, 0.5, 0.2714], ["Cu", "2c", 0.5, 0, 0.6741], ["O", "2c", 0.5, 0, 0.1291], ["Te", "1a", 0, 0, 0.4708], ["S", "1b", 0.5, 0.5, 0.8112]], "relaxed_in": "r²SCAN", "starting_structure": "a calculated one from the Open Quantum Materials Database"}, "ground_state": {"method": "r²SCAN", "program": "our DFT code", "energy_above_hull_meV_per_atom": 20, "magnetic_order": "none"}, "run_times": {"this_property": ["Our DFT code, r²SCAN single point with density of states (8 atoms, 256 k-points, 1,176-point k-mesh for the density of states): 19 s on 16 vCPUs (AMD EPYC)."]}}